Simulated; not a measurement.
{"title": "The residual resistivity of LaSi2 (ThSi2 type) with Si on sites of La, 6.2 for each 100 of all its sites, which is 19% of its La sites", "composition, at.%": {"La": 27.1, "Si": 72.9}, "the perfect crystal": "LaSi2 (ThSi2 type), I4_1/amd (141)", "series": ["The residual resistivity of LaSi2 (ThSi2 type) with Si on sites of La", "The residual resistivity of LaSi2 (ThSi2 type) with defects, about 6 for each 100 of all the crystal's sites", "The residual resistivity of silicides with Si on sites of the other element, about 6 for each 100 of all the crystal's sites"], "method": "The Kubo–Greenwood formula, summed by our own script on the levels and velocities of plane-wave PAW DFT in VASP 6.6.1, in PBEsol and LDA, all on structures that PBEsol relaxed at 400 eV on 2×2×2 k-points. Each method has one self-consistent run on each cell, on 8 other inequivalent k-points, at 400 eV, with a Gaussian smearing of 0.1 eV and the PBE PAW datasets Si and La. The runs have no spin, and no moments were tried. A periodic cell conducts perfectly by itself, so each one's conductivity, as a mean over directions, was summed with an added scattering rate η of 0.1 to 0.5 eV (a Lorentzian's half width), and fitted to 1/(ρ + aη) + cη. The result is the cells' mean ρ, and the extrapolation is our own. The atoms are at rest, so it leaves out phonons, as well as grain boundaries, surfaces, spin–orbit coupling and localisation beyond the cell.", "structures found by": "Three supercells of different shapes each had 64 La and 128 Si sites. In each, 12 random La atoms were replaced by Si. Each cell was shaken and relaxed on the learned potential PET-MAD, and PBEsol then relaxed its atoms and its cell. The disorder is frozen in, and wasn't annealed. We didn't calculate whether the crystal would hold so much, or would hold it in this form, so a real film may instead have other defects, clusters or a second phase.", "our tests": "We compared about 680 of our results with about 3 defects for each 100 sites, in PBEsol, with the dilute limit by another method and program, which they needn't match exactly. In hosts with ample carriers, about 530 defects with no spin gave a median of 0.99 times that limit, with four fifths between 0.78 and 1.22 times, and all between 0.3 and 2.5. Another 70 weak scatterers, whose limit is under 5 µΩ·cm, gave 0.8 to 2.3 times, and 34 that were run with spin 0.2 to 1.9. In semimetals and other hosts with few carriers, 46 gave 0.1 to 3.3 times. That leaves out the cases that we call unresolved and ten whose guests lay in another place, and no larger amount was compared. The functionals share these errors, so their spread is no bound on them.", "lab check": "This method narrowly passed its lab check on crystals. r²SCAN (or PBEsol, for three with moments) was off by a factor of 1.32 on average, where our limit for passing is 1.35, against the measured residual resistivities of 21 crystals with 2 to 26% of vacancies or solutes. It gave 0.6 to 1.3 times the measured value, but 3.5 times for one nitride whose perfect crystal is unstable. It put in the right order all ten pairs that differ only in amount, and whose measured values differ by over 20%. None had interstitials or exchanged atoms, and none was of NiAl, TiN, Ru, Mo, Rh or Ir.", "doubts": ["Some of these results are doubtful; see the notes after them."], "what failed in a cell": ["In r²SCAN: It passed its time limit.", "In r²SCAN: Its electrons didn't converge."], "results": {"PBEsol": {"the residual resistivity, in µΩ·cm": 63.3, "the same from each cell alone, µΩ·cm": [55.1, 69.2, 65.6], "the same from η of 0.2 to 0.6 eV, µΩ·cm": 66.0, "the same for the perfect crystal, which should give zero, µΩ·cm": 3.4, "states at the Fermi level, per eV and atom": 0.5, "the perfect crystal's states there": 0.55}, "LDA": {"the residual resistivity, in µΩ·cm": 63.4, "the same from each cell alone, µΩ·cm": [55.2, 69.8, 65.3], "the same from η of 0.2 to 0.6 eV, µΩ·cm": 66.1, "the same for the perfect crystal, which should give zero, µΩ·cm": 3.5, "states at the Fermi level, per eV and atom": 0.51, "the perfect crystal's states there": 0.56}}, "the methods' range, as % of their mean": 0, "the resistivity over the number of defects for each 100 of all the sites, µΩ·cm": {"PBEsol": 10, "LDA": 10}, "each element's rough share of the states at the Fermi level within the atoms' spheres, in PBEsol, %": {"La": 50, "Si": 50}, "the relaxed cells, in PBEsol": {"density, g/cm³": 4.68, "the perfect crystal's density, g/cm³": 5.14, "swelling over the perfect crystal with as many sites, % by volume (unsure by 0.5 points or more)": -2.0, "the largest principal strain of any cell against the perfect crystal, at equal volumes, % (unsure by up to 2 points)": 1.2, "rms move of the atoms from their sites, Å": 0.36, "shortest and typical distance from an atom of the first element to the nearest of the second, Å": {"La–La": [3.92, 4.03], "La–Si": [2.97, 3.09], "Si–Si": [2.31, 2.35]}}, "the first cell": {"vectors, Å": [[10.438, -6.369, 6.928], [-8.429, -0.023, 13.957], [-6.269, -14.863, -6.92]], "atoms, Å": [["Si", -4.26, -14.88, 4.68], ["Si", -4.49, -17.0, 1.25], ["Si", -4.44, -14.85, 2.34], ["Si", -4.22, -16.88, 12.79], ["Si", -3.01, -18.87, 13.65], ["Si", -2.12, -17.11, 11.6], ["Si", -2.09, -19.18, 8.19], ["Si", -1.97, -17.01, 9.2], ["Si", -4.19, -12.8, -1.11], ["Si", -0.89, -17.0, 6.62], ["Si", -0.02, -15.01, 4.7], ["Si", -0.06, -17.02, 1.23], ["Si", -0.01, -14.86, 2.35], ["Si", -10.45, -10.61, 5.78], ["Si", -2.12, -12.76, -2.32], ["Si", -10.58, -14.88, 8.21], ["Si", -10.62, -12.75, 9.28], ["Si", -2.16, -14.87, 5.79], ["Si", -6.3, -11.92, 2.96], ["Si", -8.36, -10.72, 4.64], ["Si", -8.11, -12.77, 1.3], ["Si", -8.42, -10.62, 2.3], ["Si", -0.03, -12.74, -1.16], ["Si", -6.33, -12.78, 11.67], ["Si", -6.32, -14.89, 8.17], ["Si", -6.34, -12.76, 9.32], ["Si", 2.06, -14.79, 5.79], ["Si", -4.21, -10.67, 4.67], ["Si", -4.33, -12.77, 1.22], ["Si", -4.2, -10.63, 2.31], ["Si", -4.22, -12.84, 12.79], ["Si", 4.14, -14.8, 4.66], ["Si", 4.23, -16.99, 1.19], ["Si", 4.16, -14.82, 2.32], ["Si", -6.31, -10.67, 5.83], ["Si", -2.23, -15.31, 14.74], ["Si", -2.14, -12.84, 11.64], ["Si", -2.1, -14.85, 8.15], ["Si", -2.14, -12.74, 9.3], ["Si", -4.18, -8.47, -1.13], ["Si", 2.01, -12.17, 2.74], ["Si", 0.02, -10.65, 4.65], ["Si", 0.0, -12.73, 1.2], ["Si", 0.05, -10.56, 2.29], ["Si", -0.03, -12.8, 12.72], ["Si", -5.33, -8.49, 3.81], ["Si", 2.07, -12.79, 11.6], ["Si", 2.1, -14.89, 8.12], ["Si", 2.14, -12.79, 9.27], ["Si", -0.05, -8.5, -1.16], ["Si", -2.1, -8.49, -2.34], ["Si", -10.74, -10.67, 8.12], ["Si", -10.55, -8.54, 9.26], ["Si", -2.07, -10.62, 5.79], ["Si", -6.36, -8.49, 11.63], ["Si", -6.35, -10.64, 8.17], ["Si", -6.34, -8.5, 9.28], ["Si", 2.06, -10.64, 5.82], ["Si", -4.13, -6.38, 4.69], ["Si", -4.26, -8.47, 1.28], ["Si", -4.16, -6.31, 2.32], ["Si", -4.22, -8.52, 12.74], ["Si", 4.09, -10.71, 4.61], ["Si", -4.33, -12.73, 15.15], ["Si", 4.05, -10.56, 2.29], ["Si", -6.27, -6.47, 5.81], ["Si", -2.11, -8.54, 11.63], ["Si", -2.12, -10.63, 8.15], ["Si", -2.12, -8.54, 9.28], ["Si", 6.17, -10.6, 5.75], ["Si", 1.92, -7.54, 3.1], ["Si", 0.1, -5.25, 5.59], ["Si", 0.14, -8.41, 1.23], ["Si", -0.08, -6.31, 2.48], ["Si", -0.05, -8.54, 12.86], ["Si", -0.14, -10.58, 18.64], ["Si", -0.1, -12.8, 15.05], ["Si", -0.12, -10.73, 16.25], ["Si", -2.0, -6.43, 5.8], ["Si", 2.06, -8.52, 11.67], ["Si", 2.09, -10.65, 8.16], ["Si", 2.09, -8.52, 9.3], ["Si", -8.42, -4.06, 12.68], ["Si", -4.16, -2.11, 4.69], ["Si", 6.35, -10.58, 8.1], ["Si", 6.34, -8.48, 9.26], ["Si", -4.18, -4.3, 12.81], ["Si", -6.26, -4.28, 11.67], ["Si", -6.31, -6.36, 8.16], ["Si", -6.33, -4.24, 9.32], ["Si", 2.0, -6.76, 5.45], ["Si", 4.23, -6.36, 4.68], ["Si", -4.29, -8.53, 15.07], ["Si", 4.1, -6.43, 2.32], ["Si", 4.2, -8.49, 12.77], ["Si", -2.12, -4.26, 11.61], ["Si", -2.19, -6.44, 8.17], ["Si", -1.98, -4.28, 9.25], ["Si", 6.38, -6.41, 5.77], ["Si", 0.09, -5.02, 7.93], ["Si", 0.02, -2.05, 4.63], ["Si", 0.02, -4.31, 1.13], ["Si", -0.15, -2.16, 2.27], ["Si", -0.07, -4.22, 12.79], ["Si", -1.96, -3.0, 0.28], ["Si", 1.86, -9.37, 17.09], ["Si", 0.09, -6.72, 18.66], ["Si", 0.1, -8.54, 15.24], ["Si", -0.03, -6.39, 16.33], ["Si", -2.03, -2.08, 5.84], ["Si", 1.99, -4.21, 11.62], ["Si", 2.15, -6.44, 8.09], ["Si", 2.03, -4.29, 9.26], ["Si", 2.14, -6.18, 19.79], ["Si", -12.57, -14.99, 4.7], ["Si", -6.33, -2.14, 8.17], ["Si", 4.12, -6.42, 16.24], ["Si", -4.22, -16.99, -1.08], ["Si", -0.08, -19.02, 4.69], ["Si", 6.28, -6.39, 8.1], ["Si", -0.04, -19.16, 2.33], ["Si", -10.53, -14.79, 5.88], ["Si", -2.14, -16.99, -2.26], ["Si", -4.24, -4.3, 15.17], ["Si", -10.53, -17.01, 9.34], ["Si", -2.18, -19.14, 5.84], ["Si", -6.35, -16.44, 2.79], ["Si", -8.45, -14.97, 4.73], ["Si", -1.97, -2.14, 8.18], ["Si", -8.2, -14.87, 2.38], ["Si", -0.04, -16.99, -1.13], ["Si", -7.07, -14.69, -0.4], ["Si", -6.33, -12.85, -2.21], ["Si", -6.34, -14.91, -5.7], ["Si", -6.14, -12.75, -4.65], ["Si", -6.35, -14.88, 5.84], ["Si", -6.35, -17.03, 11.67], ["Si", -0.06, -4.3, 15.13], ["Si", -6.33, -17.03, 9.31], ["Si", 1.97, -18.97, 5.9], ["La", -4.22, -17.0, 7.0], ["La", -2.16, -17.01, 3.51], ["La", -10.43, -12.79, 3.51], ["La", 2.11, -17.03, 3.5], ["La", -2.13, -14.87, 0.06], ["La", -8.43, -14.9, 10.49], ["La", -8.42, -12.77, 7.0], ["La", 2.06, -14.86, 0.03], ["La", -4.2, -14.93, 10.46], ["La", -4.24, -12.74, 6.98], ["La", -2.11, -12.74, 3.51], ["La", -6.26, -10.58, 0.02], ["La", -4.2, -10.64, -3.38], ["La", -0.03, -14.88, 10.43], ["La", -0.02, -12.75, 6.96], ["La", -8.39, -8.53, 6.95], ["La", -2.11, -10.62, 0.02], ["La", -8.47, -10.64, 10.45], ["La", -6.36, -10.62, 13.89], ["La", -4.24, -10.65, 10.47], ["La", -4.24, -8.55, 6.98], ["La", -2.07, -8.5, 3.5], ["La", 4.19, -12.75, 6.98], ["La", 6.26, -12.76, 3.44], ["La", -2.15, -10.64, 13.95], ["La", -0.02, -10.62, 10.47], ["La", 0.0, -8.47, 7.0], ["La", -2.06, -6.38, 0.02], ["La", -8.44, -6.38, 10.47], ["La", 2.06, -10.64, 13.93], ["La", 4.21, -10.61, 10.46], ["La", -4.19, -4.28, 6.99], ["La", -2.06, -4.24, 3.57], ["La", -6.35, -6.39, 13.94], ["La", -4.2, -6.41, 10.45], ["La", 4.16, -8.51, 6.93], ["La", 6.27, -8.52, 3.48], ["La", -2.15, -6.42, 13.98], ["La", -0.02, -6.46, 10.53], ["La", 2.05, -4.22, 3.49], ["La", 2.05, -6.39, 13.96], ["La", 4.15, -6.37, 10.46], ["La", -6.34, -2.18, 13.96], ["La", -4.2, -2.18, 10.48], ["La", -10.42, -14.86, 0.09], ["La", 2.06, -21.19, 3.52], ["La", 4.12, -4.29, 6.95], ["La", -2.17, -4.28, 17.44], ["La", -8.43, -17.03, 7.02], ["La", -4.2, -14.87, -3.42], ["La", 2.07, -19.07, 0.03], ["La", -4.2, -19.1, 10.48]]}, "notes_on_the_results": {"doubts": ["In the relaxation up to 19 of a cell's atoms on sites moved by over 0.6 Å, so many of its defects may have changed their form, and the name says only how they began.", "A relaxation stopped early, with forces of up to 0.16 eV/Å and pressures of up to 0.3 GPa."]}, "run_times": ["relaxations with the learned potential PET-MAD, and not DFT, 4 runs (192 atoms): 38 to 119 s each on 4 vCPUs (AMD EPYC, Intel Xeon).", "PBEsol relaxation, in VASP, 11 runs (192 atoms): 2,296 to 11,462 s each on 32 vCPUs (AMD EPYC, Intel Xeon).", "single point with optical matrix elements, in VASP, with no result as it passed its time limit, 5 runs: 36,004 s each on 32 vCPUs (AMD EPYC, Intel Xeon).", "PBEsol single point with optical matrix elements, in VASP, 6 runs (192 atoms): 2,087 to 3,656 s each on 32 vCPUs (AMD EPYC).", "LDA single point with optical matrix elements, in VASP, 6 runs (192 atoms): 3,108 to 4,412 s each on 32 vCPUs (AMD EPYC, Intel Xeon).", "r²SCAN single point with optical matrix elements, in VASP, 4 runs (192 atoms): 20,269 to 32,445 s each on 32 vCPUs (AMD EPYC, Intel Xeon)."]}